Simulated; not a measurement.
{"formula": "TaFeGe", "space_group": "Pnma", "property": "shifts of the vibrations at Γ with pressure", "method": {"name": "harmonic modes at Γ, from force constants by displacements in r²SCAN, in cells with 2% less and more volume, with the shape and atoms relaxed, in the same magnetic order", "program": "The DFT code, with our own scripts for the modes and their slopes", "known_error": "In our only test on a metal, Sb, the slope was nearly twice the measured one, while in 14 insulators without moments, half of 62 measured slopes, all under 10 cm⁻¹ per GPa, were met within 0.4."}, "notes": ["A Grüneisen parameter is −d ln ν/d ln V, and a slope is that times the frequency over the bulk modulus, both at zero pressure and 0 K.", "In our tests, two codes' Grüneisen parameters differed by up to 0.15 for lines above 170 cm⁻¹, and mostly by up to 0.4 for those from 90 to 150, and none under 90 was compared. For a line near 90 cm⁻¹ that pressure softens fast, they were −5.9 and −4.4.", "In our tests on 20 non-magnetic metals in r²SCAN, 1.5 times the k-points along each axis changed the highest line's Grüneisen parameter by 3% or less in 18, and by 10 and 14% in the other two.", "The k-points can move a metal's low modes far: in our tests a denser mesh raised one by half in one metal, and made a large imaginary one real in another.", "The values leave out spin–orbit coupling.", "The remaining notes are on the crystal's structure and ground state.", "r²SCAN can give a metal moments that are too large, or that the real one lacks, and can choose the wrong order."], "caution": "Some of these results are doubtful; see the notes after them.", "structure": {"cell": {"a": 6.413, "b": 3.565, "c": 7.626}, "sites": [["Ta", "4c", 0.0378, 0.25, 0.1627], ["Fe", "4c", 0.1351, 0.25, 0.5615], ["Ge", "4c", 0.2634, 0.25, 0.8643]], "relaxed_in": "r²SCAN", "starting_structure": "a calculated one from the Materials Project"}, "values": {"highest_mode_slope_cm-1_per_GPa": 2.8, "highest_mode_gruneisen_parameter": 1.63, "least_gruneisen_parameter_of_modes_from_50_cm-1": 0.4, "modes": [{"frequency_cm-1": 73, "symmetry": "B1g", "allowed_in": "Raman", "gruneisen_parameter": 2.5, "slope_cm-1_per_GPa": 1.0, "kinetic_energy_and_motion": "Ta 69%, Ge 25%"}, {"frequency_cm-1": 81, "symmetry": "Ag", "allowed_in": "Raman", "gruneisen_parameter": 0.4, "slope_cm-1_per_GPa": 0.2, "kinetic_energy_and_motion": "Ta 62%, Ge 25%"}, {"frequency_cm-1": 90, "symmetry": "Ag", "allowed_in": "Raman", "gruneisen_parameter": 1.6, "slope_cm-1_per_GPa": 0.8, "kinetic_energy_and_motion": "Ta 71%, Ge 23%"}, {"frequency_cm-1": 98, "symmetry": "B1u", "allowed_in": "infrared", "gruneisen_parameter": 1.8, "slope_cm-1_per_GPa": 1.0, "kinetic_energy_and_motion": "Ta 57%, Ge 24%, Fe 19%"}, {"frequency_cm-1": 118, "symmetry": "B3g", "allowed_in": "Raman", "gruneisen_parameter": 2.8, "slope_cm-1_per_GPa": 1.8, "kinetic_energy_and_motion": "Ta 100%"}, {"frequency_cm-1": 120, "symmetry": "B2g", "allowed_in": "Raman", "gruneisen_parameter": 1.0, "slope_cm-1_per_GPa": 0.6, "kinetic_energy_and_motion": "Ta 87%"}, {"frequency_cm-1": 123, "symmetry": "B3u", "allowed_in": "infrared", "gruneisen_parameter": 1.6, "slope_cm-1_per_GPa": 1.1, "kinetic_energy_and_motion": "Ta 99%"}, {"frequency_cm-1": 125, "symmetry": "Au", "allowed_in": "neither Raman nor infrared", "gruneisen_parameter": 2.2, "slope_cm-1_per_GPa": 1.5, "kinetic_energy_and_motion": "Ta 61%, Fe 26%"}, {"frequency_cm-1": 136, "symmetry": "B2g", "allowed_in": "Raman", "gruneisen_parameter": 1.5, "slope_cm-1_per_GPa": 1.1, "kinetic_energy_and_motion": "Ta 99%"}, {"frequency_cm-1": 138, "symmetry": "Au", "allowed_in": "neither Raman nor infrared", "gruneisen_parameter": 1.7, "slope_cm-1_per_GPa": 1.3, "kinetic_energy_and_motion": "Fe 45%, Ta 39%, Ge 15%"}, {"frequency_cm-1": 142, "symmetry": "B3u", "allowed_in": "infrared", "gruneisen_parameter": 2.1, "slope_cm-1_per_GPa": 1.6, "kinetic_energy_and_motion": "Fe 49%, Ge 30%, Ta 22%"}, {"frequency_cm-1": 161, "symmetry": "B3g", "allowed_in": "Raman", "gruneisen_parameter": 1.6, "slope_cm-1_per_GPa": 1.4, "kinetic_energy_and_motion": "Fe 65%, Ge 35%"}, {"frequency_cm-1": 163, "symmetry": "B1g", "allowed_in": "Raman", "gruneisen_parameter": 1.6, "slope_cm-1_per_GPa": 1.4, "kinetic_energy_and_motion": "Fe 65%, Ta 22%"}, {"frequency_cm-1": 168, "symmetry": "B2u", "allowed_in": "infrared", "gruneisen_parameter": 2.0, "slope_cm-1_per_GPa": 1.9, "kinetic_energy_and_motion": "Fe 63%, Ta 33%"}, {"frequency_cm-1": 171, "symmetry": "B1u", "allowed_in": "infrared", "gruneisen_parameter": 1.84, "slope_cm-1_per_GPa": 1.7, "kinetic_energy_and_motion": "Ta 59%, Ge 21%, Fe 20%"}, {"frequency_cm-1": 172, "symmetry": "Ag", "allowed_in": "Raman", "gruneisen_parameter": 1.64, "slope_cm-1_per_GPa": 1.5, "kinetic_energy_and_motion": "Ta 40%, Fe 34%, Ge 25%"}, {"frequency_cm-1": 185, "symmetry": "B2g", "allowed_in": "Raman", "gruneisen_parameter": 1.51, "slope_cm-1_per_GPa": 1.5, "kinetic_energy_and_motion": "Fe 62%, Ge 37%"}, {"frequency_cm-1": 185, "symmetry": "B1u", "allowed_in": "infrared", "gruneisen_parameter": 1.91, "slope_cm-1_per_GPa": 1.9, "kinetic_energy_and_motion": "Fe 78%, Ta 18%"}, {"frequency_cm-1": 211, "symmetry": "Ag", "allowed_in": "Raman", "gruneisen_parameter": 1.51, "slope_cm-1_per_GPa": 1.7, "kinetic_energy_and_motion": "Fe 56%, Ge 27%, Ta 17%"}, {"frequency_cm-1": 228, "symmetry": "B3u", "allowed_in": "infrared", "gruneisen_parameter": 1.9, "slope_cm-1_per_GPa": 2.4, "kinetic_energy_and_motion": "Fe 68%, Ge 23%; stretches Fe–Ge"}, {"frequency_cm-1": 235, "symmetry": "B2g", "allowed_in": "Raman", "gruneisen_parameter": 1.55, "slope_cm-1_per_GPa": 2.0, "kinetic_energy_and_motion": "Ge 65%, Fe 28%; stretches Fe–Ge"}, {"frequency_cm-1": 251, "symmetry": "B2g", "allowed_in": "Raman", "gruneisen_parameter": 1.43, "slope_cm-1_per_GPa": 2.0, "kinetic_energy_and_motion": "Fe 60%, Ge 36%; stretches Fe–Ge"}, {"frequency_cm-1": 254, "symmetry": "B3u", "allowed_in": "infrared", "gruneisen_parameter": 1.64, "slope_cm-1_per_GPa": 2.3, "kinetic_energy_and_motion": "Ge 67%, Fe 22%"}, {"frequency_cm-1": 264, "symmetry": "Au", "allowed_in": "neither Raman nor infrared", "gruneisen_parameter": 1.82, "slope_cm-1_per_GPa": 2.6, "kinetic_energy_and_motion": "Ge 72%, Fe 28%; stretches Fe–Ge"}, {"frequency_cm-1": 266, "symmetry": "B3g", "allowed_in": "Raman", "gruneisen_parameter": 1.79, "slope_cm-1_per_GPa": 2.6, "kinetic_energy_and_motion": "Ge 64%, Fe 35%; stretches Fe–Ge"}, {"frequency_cm-1": 267, "symmetry": "B1u", "allowed_in": "infrared", "gruneisen_parameter": 1.42, "slope_cm-1_per_GPa": 2.1, "kinetic_energy_and_motion": "Ge 82%"}, {"frequency_cm-1": 267, "symmetry": "B2u", "allowed_in": "infrared", "gruneisen_parameter": 1.76, "slope_cm-1_per_GPa": 2.6, "kinetic_energy_and_motion": "Ge 72%, Fe 19%; stretches Fe–Ge"}, {"frequency_cm-1": 272, "symmetry": "Ag", "allowed_in": "Raman", "gruneisen_parameter": 1.78, "slope_cm-1_per_GPa": 2.6, "kinetic_energy_and_motion": "Ge 56%, Fe 35%; stretches Fe–Ge"}, {"frequency_cm-1": 281, "symmetry": "B1g", "allowed_in": "Raman", "gruneisen_parameter": 1.88, "slope_cm-1_per_GPa": 2.9, "kinetic_energy_and_motion": "Ge 63%, Fe 28%; stretches Fe–Ge"}, {"frequency_cm-1": 283, "symmetry": "B2g", "allowed_in": "Raman", "gruneisen_parameter": 1.57, "slope_cm-1_per_GPa": 2.4, "kinetic_energy_and_motion": "Fe 50%, Ge 49%; stretches Fe–Ge"}, {"frequency_cm-1": 286, "symmetry": "B3u", "allowed_in": "infrared", "gruneisen_parameter": 1.62, "slope_cm-1_per_GPa": 2.5, "kinetic_energy_and_motion": "Ge 56%, Fe 43%; stretches Fe–Ge"}, {"frequency_cm-1": 313, "symmetry": "Ag", "allowed_in": "Raman", "gruneisen_parameter": 1.62, "slope_cm-1_per_GPa": 2.8, "kinetic_energy_and_motion": "Fe 56%, Ge 43%; stretches Fe–Ge"}, {"frequency_cm-1": 319, "symmetry": "B1u", "allowed_in": "infrared", "gruneisen_parameter": 1.63, "slope_cm-1_per_GPa": 2.8, "kinetic_energy_and_motion": "Fe 54%, Ge 45%; stretches Fe–Ge"}], "bulk_modulus_GPa": 184, "percent_change_of_axes_for_1_percent_of_volume": {"a": 0.32, "b": 0.29, "c": 0.39}}, "ground_state": {"method": "r²SCAN", "program": "dft", "energy_above_hull_meV_per_atom": 0, "magnetic_order": "antiferromagnetic"}, "notes_on_the_results": {"notes": ["If it's really a metal, free electrons largely hide the infrared lines.", "A separate calculation of its harmonic spectrum, by frozen waves, found no imaginary mode at its own wavevectors."]}, "run_times": {"this_property": ["r²SCAN relaxation in a fixed cell, 6 runs (12 atoms, 540 k-points, spin-polarised): from 42 s (3 steps) to 86 s (5 steps) on 16 vCPUs (AMD EPYC), summing to 6.3 min.", "r²SCAN finite-difference Γ-point phonons with their ground state, 3 runs (12 atoms, 540 k-points, spin-polarised): 19 to 72 min each on 16 vCPUs, summing to 1.9 h.", "Together these used 32 vCPU-hours."]}}